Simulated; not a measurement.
{"formula": "SrCa2O3", "space_group": "P-3m1", "property": "point defect", "of": {"defect": "interstitial H"}, "method": {"name": "r²SCAN supercell at one k-point, searched from several starting structures in PBEsol, corrected for its size, and set against HSE06's band edges", "program": "VASP 6.6.1, with our DFT code for the band edges and the permittivity, and pydefect 0.10.1 for the correction", "known_error": "Hydrogen's levels were 0.07 eV from measured ones on average in eight semiconductors, though in wide gaps it came out deep where a shallow state is also seen; formation energies were 0.5 eV off for Schottky and Frenkel pairs, nearly all in halides, and a like calculation of neutral oxygen vacancies was 0.8 eV off."}, "notes": ["Charges from +1 to −1 were calculated, in a supercell of 54 atoms whose images lie 10.4 Å apart. There, at one mean-value k-point, away from Γ, VASP relaxed twelve defect structures with PBEsol, and then, with r²SCAN, the best at each charge that the defect held. A relaxation stops, often at its first step in the second functional, once it is predicted to gain under 4 meV more in the first or 8 meV in the second, and that gain is counted. One that runs out of steps may have up to 50 meV left. The size correction (after Kumagai and Oba) uses a static permittivity of 15.2 to 15.3 by axis.", "Only its likeliest places were calculated, so a lower one may have been missed. Only the nearest neighbours are listed, so longer bonds may be left out. HSE06 often makes so wide a gap too narrow, by a few tenths of an eV or, in the widest, by over 2 eV, so levels may lie further from one edge or both than is given, and one just inside the true gap may be missed. The edges' error also passes into the formation energies of charged states, and of those with a shallow or localised carrier.", "The remaining notes are on the crystal's structure and ground state.", "The gap in r²SCAN is typically 20 to 30% too narrow, by our tests."], "caution": "Some of these results are doubtful; see the notes after them.", "values": {"host_band_gap_eV": 5.0, "stable_charges": [1, -1], "transition_levels": [{"charges": "+1/-1", "above_valence_band_eV": 3.45, "below_conduction_band_eV": 1.56}], "formation_energy_with_fermi_level_at_valence_band_top_eV": {"+1": -1.23, "-1": 5.67}, "formation_energy_with_fermi_level_in_mid_gap_eV": 1.27, "growth_for_these_energies": {"favours_the_defect": "most", "chemical_potentials_from_elements_at_0_K_eV": {"H": -0.71}, "in_equilibrium_with": ["H₂ gas at 1000 K and 1 bar"]}}, "structure": {"cell": {"a": 3.474, "c": 8.536}, "sites": [["Sr", "1a", 0, 0, 0], ["Ca", "2d", "1/3", "2/3", 0.3401], ["O", "1b", 0, 0, 0.5], ["O", "2d", "1/3", "2/3", 0.8198]], "relaxed_in": "r²SCAN", "starting_structure": "a calculated one from the Open Quantum Materials Database"}, "ground_state": {"method": "r²SCAN", "program": "our DFT code", "energy_above_hull_meV_per_atom": 25, "magnetic_order": "none"}, "notes_on_the_results": {"notes": ["Aligned by the mean electrostatic potential, HSE06's valence-band top lies 0.73 eV below r²SCAN's, and its conduction-band bottom 0.35 eV above r²SCAN's, whose gap is 3.92 eV with the supercell's settings. Unless it is said below, a deep level stays put while those edges move, so its depth changes by that edge's shift.", "The level (+1/−1) takes more than one electron at once (negative U), and there the charge 0 lies 0.71 eV higher with its electron self-trapped (and its self-interaction taken out).", "At a charge of +1, it has 1 O at 0.95 Å. At a charge of −1, it has 1 Ca at 2.05 Å, 3 Sr at 2.12 Å and 3 O at 2.36 Å.", "These further numbers aren't settled. The distortion that traps the electron costs 2.64 eV, so that its light would peak at 1.52 eV.", "With the Fermi level at the valence-band top, the formation energy is 2.93 eV at a charge of 0. By these runs that charge is never stable.", "H₂ is taken as no richer than at 1000 K and 1 bar, and all else is at 0 K. Steam and hydrogen's other gaseous compounds are counted only as solids at 0 K, so in a crystal that hydrogen reduces easily the true formation energy is higher. With the Fermi level less than 1.23 eV above the valence-band top its energy is below zero, so it would form until it had pushed the Fermi level back."]}, "run_times": {"this_property": ["Our DFT code, r²SCAN single point (6 atoms, 144 k-points): 4 s on 4 vCPUs (AMD EPYC).", "Our DFT code, HSE06 single point with band energies (6 atoms, 81 k-points, bands at 1 k-point): 15 s on 16 vCPUs (AMD EPYC).", "Our DFT code, r²SCAN single point with band energies (6 atoms, 243 k-points, bands at 4 k-points): 5 s on 4 vCPUs (AMD EPYC).", "Our DFT code, r²SCAN DFPT Γ-point phonons, permittivity and Born charges with their ground state (6 atoms, 144 k-points, further k-points of its own for the field's response): 31 s on 4 vCPUs (AMD EPYC).", "pydefect, finite-size charge corrections, 16 runs: 2 s each on 4 vCPUs (AMD EPYC), summing to 32 s.", "Its runs, timed or not, include those on the perfect crystal, and any on an element, but not those behind its hull of competing phases."]}}